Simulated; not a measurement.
{"formula": "La2Cu2GeSi", "space_group": "P-6m2", "property": "electron–phonon coupling and superconductivity", "method": {"name": "Harmonic phonons and their coupling to the electrons by linear response in r²SCAN, without spin–orbit coupling, and then the isotropic Eliashberg equations, with an assumed μ* of 0.13, the conventional value (arXiv:cond-mat/9604124), which we take at the phonons' root mean square energy", "program": "dft", "known_error": "In our tests on 39 superconductors it gave 0.3 to 5.5 times the measured transition temperature, and typically 1.3 times, on 20 its λ was typically 1.5 times the value inferred from experiment, and a few metals that hardly superconduct, or don't, got transitions of up to 12 K."}, "notes": ["The mesh of phonons stands for a supercell 13 Å wide. The electrons' smearing of 0.4 eV, with which the phonons were calculated, can hide a weak charge-density wave. For the sums over the Fermi surface, the phonons and their coupling were interpolated onto a much denser mesh.", "A transition temperature of zero means that none was found down to 0.1 K."], "caution": "Some of these results are doubtful; see the notes after them.", "structure": {"cell": {"a": 4.265, "c": 8.297}, "sites": [["La", "2g", 0, 0, 0.2489], ["Cu", "1c", "1/3", "2/3", 0], ["Cu", "1f", "2/3", "1/3", 0.5], ["Ge", "1d", "1/3", "2/3", 0.5], ["Si", "1e", "2/3", "1/3", 0]], "relaxed_in": "r²SCAN", "starting_structure": "a calculated one from the Open Quantum Materials Database"}, "values": {"electron_phonon_coupling_lambda": 0.21, "lambda_by_the_element_that_moves": {"La": 0.08, "Cu": 0.06, "Ge": 0.04, "Si": 0.03}, "three_lowest_branches_share_of_lambda_percent": 23, "most_strongly_coupled_share_of_the_zone_that_gives_half_of_lambda_percent": 13, "superconducting_temperature_K": 0.0, "superconducting_temperature_at_other_mu_star_K": {"0.10": 0, "0.16": 0}, "superconducting_temperature_anisotropic_K": 0.0, "sommerfeld_coefficient_with_phonon_enhancement_mJ_per_K2_per_mol_of_formula_units": 4.1, "states_of_both_spins_at_fermi_level_per_eV_per_atom": 0.24, "plasma_energy_eV": 2.1, "root_mean_square_fermi_speed_1e6_m_per_s": 0.39, "coupling_weighted_logarithmic_mean_phonon_energy_meV": 13, "coupling_weighted_root_mean_square_phonon_energy_meV": 16, "lambda_times_mean_square_phonon_energy_meV2": 57, "phonon_energy_below_which_half_of_lambda_lies_meV": 13, "highest_phonon_energy_meV": 38}, "ground_state": {"method": "r²SCAN", "program": "dft", "energy_above_hull_meV_per_atom": 2, "magnetic_order": "none"}, "notes_on_the_results": {"notes": ["With an eighth of the points on the mesh for the Fermi surface, λ comes out 2% lower. The full mesh's density of states is within 3% of the converged one. The phonons' own mesh wasn't refined. At q = (0.5, 0, 0) and q = (0.5, 0, 0.5) in the reciprocal axes of the cell that is given, where a distortion would double the primitive cell, the phonons are merely interpolated, so an instability there could be missed."]}, "run_times": {"this_property": ["r²SCAN single point, 2 runs (6 atoms): 7 s (81 k-points) and 17 s (864 k-points) on 4 vCPUs (Intel Xeon).", "r²SCAN relaxation (6 atoms, 405 k-points, 2 steps): 14 s on 4 vCPUs (Intel Xeon).", "r²SCAN DFPT electron–phonon coupling with its ground state, Boltzmann resistivity and Eliashberg equations (6 atoms, 486 k-points, 18-point q-mesh, 9,216-point fine k- and q-mesh): 10 min on 60 vCPUs (Intel Xeon).", "Together these used 10 vCPU-hours."]}}